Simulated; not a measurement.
{"material": "HfSeS on InSe", "family": "stacked monolayers of unlike semiconductors", "design": {"first": "InSe", "second": "HfSeS"}, "what": "The band offsets of one monolayer on another. The barrier for an electron is the second sheet's conduction edge less the first's, and for a hole the first's valence edge less the second's. Where a sheet's two faces are of different elements, the one named last faces the other sheet. A polar sheet's free structure may be given either way up. No sheet's stability was tested. Structures are Cartesian, in Å.", "method": "Each free sheet is relaxed in r²SCAN+rVV10 within its structure type, after a rough relaxation in PBEsol. Its band edges against the vacuum are HSE06's, with r²SCAN's shift by spin–orbit coupling. A slightly strained common cell, relaxed in r²SCAN+rVV10, adds the dipole that joining makes. It stands for a twisted or incommensurate stack, on which the spacing and binding depend. The sheets' mixing of states and screening of each other are left out, as are excitons, and an alloy is one ordered cell. All is in VASP, without spin polarisation.", "check_against_measurements": {"summary": "No barrier for electrons was scored against a measurement in this family. Five between dichalcogenides of Mo, W or Pt were missed by 0.07 eV on average (Baranowski 2017, Li 2021, Catanzaro 2023, Zhao 2024, Zhang 2025). The one that was found for another sheet, from MoS₂ into BN, is converted from two measurements for holes that disagree (Xing 2020, Huberich 2026), and the calculation is 1.3 eV under their mean. The barrier for holes failed its check, mostly through doubtful measurements that it missed by up to 2.8 eV, as from WSe₂ into SnS₂ (Zribi 2019). It was 0.4 to 0.5 eV too small into BN from three dichalcogenides (Ulstrup 2019, Sushko 2020, Magorrian 2022), and 0.4 too large from MoSe₂ into PbI₂ (Xiao 2020). From WS₂ into GaS it is 0.97 eV, against 0.58 for stoichiometric GaS and 0.92 for a sulphur-poor film (Lu 2021). The least change below is a guess from those misses. No binding energy was checked.", "properties": {"barrier for electrons": {"bar": "unchecked", "least_change_taken_as_resolved": "0.6 eV"}}, "failed": {"barrier for holes": "an error in a change of 1.12 eV, against a bar of 0.35 and 1.07 for predicting no change, mostly through three doubtful measurements among nine"}}, "caution": "Some of these results are doubtful; see the notes after them.", "first": {"name": "InSe", "formula": "InSe", "structure_type": "like GaSe, with pairs of bonded cations", "edges_against_the_facing_vacuum_eV": {"r2SCAN": {"valence": -6.247, "conduction": -4.191}, "HSE06": {"valence": -6.51, "conduction": -4.098}, "HSE06_with_spin_orbit_shift": {"valence": -6.481, "conduction": -4.092}}, "edges_in_this_cell's_zone": ["0.26 Å⁻¹ from Γ", "Γ"], "gap_eV": 2.388, "least_direct_gap_eV": 2.426, "vacuum_rise_from_far_to_facing_side_eV": 0.0, "before_relaxing": {"symbols": ["Se", "In", "In", "Se"], "cell": [[4.0348, 0.0, 0.0], [-2.0174, 3.494239, 0.0], [0.0, 0.0, 19.238218]], "positions": [[0.0, 2.329493, 7.0], [0.0, 0.0, 8.199109], [0.0, 0.0, 11.039109], [0.0, 2.329493, 12.238218]]}, "relaxed": {"symbols": ["Se", "In", "In", "Se"], "cell": [[4.011502, 0.0, 0.0], [-2.005751, 3.474063, 0.0], [0.0, 0.0, 19.338105]], "positions": [[-0.0, 2.316042, 7.0], [-0.0, 0.0, 8.276036], [-0.0, 0.0, 11.062069], [-0.0, 2.316042, 12.338105]]}}, "second": {"name": "HfSeS", "formula": "HfSeS", "structure_type": "octahedra, like CdI₂", "edges_against_the_facing_vacuum_eV": {"r2SCAN": {"valence": -6.076, "conduction": -4.917}, "HSE06": {"valence": -6.325, "conduction": -4.769}, "HSE06_with_spin_orbit_shift": {"valence": -6.178, "conduction": -4.767}}, "edges_in_this_cell's_zone": ["Γ", "M"], "gap_eV": 1.411, "least_direct_gap_eV": 2.289, "vacuum_rise_from_far_to_facing_side_eV": -0.069, "before_relaxing": {"symbols": ["S", "Hf", "Se"], "cell": [[3.6465, 0.0, 0.0], [-1.82325, 3.157962, 0.0], [0.0, 0.0, 17.129279]], "positions": [[-0.0, 2.105308, 7.0], [0.0, 0.0, 8.438812], [1.82325, 1.052654, 10.129279]]}, "relaxed": {"symbols": ["S", "Hf", "Se"], "cell": [[3.689182, 0.0, 0.0], [-1.844591, 3.194925, 0.0], [0.0, 0.0, 16.992775]], "positions": [[-0.0, 2.12995, 7.0], [-0.0, 0.0, 8.385896], [1.844591, 1.064975, 9.992775]]}}, "alignment": "type I, with both carriers lowest in HfSeS", "barriers_from_first_into_second_eV": {"electron": -0.633, "hole": -0.344}, "stack": {"principal_strains": [[0.0216, 0.0216], [-0.0203, -0.0203]], "spacing_A": 3.403, "rigid_binding_meV_per_A2": 12.66, "rise_of_second_sheet_by_the_dipole_eV": 0.042, "before_relaxing": {"symbols": ["Se", "In", "In", "Se", "Se", "In", "In", "Se", "Se", "In", "In", "Se", "Se", "In", "In", "Se", "Se", "In", "In", "Se", "Se", "In", "In", "Se", "Se", "In", "In", "Se", "S", "Hf", "Se", "S", "Hf", "Se", "S", "Hf", "Se", "S", "Hf", "Se", "S", "Hf", "Se", "S", "Hf", "Se", "S", "Hf", "Se", "S", "Hf", "Se", "S", "Hf", "Se"], "cell": [[10.842869, 0.0, 0.0], [5.421435, 9.3902, 0.0], [0.0, 0.0, 25.66988]], "positions": [[10.842869, 6.260133, 7.0], [12.391851, 8.048743, 8.276036], [12.391851, 8.048743, 11.062069], [10.842869, 6.260133, 12.338105], [10.068378, 2.235762, 7.0], [11.61736, 4.024371, 8.276036], [11.61736, 4.024371, 11.062069], [10.068378, 2.235762, 12.338105], [6.970416, 4.918676, 7.0], [8.519397, 6.707286, 8.276036], [8.519397, 6.707286, 11.062069], [6.970416, 4.918676, 12.338105], [6.195925, 0.894305, 7.0], [7.744906, 2.682914, 8.276036], [7.744906, 2.682914, 11.062069], [6.195925, 0.894305, 12.338105], [3.097963, 3.577219, 7.0], [4.646944, 5.365829, 8.276036], [4.646944, 5.365829, 11.062069], [3.097963, 3.577219, 12.338105], [7.744907, 8.943048, 7.0], [3.872453, 1.341457, 8.276036], [3.872453, 1.341457, 11.062069], [7.744907, 8.943048, 12.338105], [14.715323, 7.601591, 7.0], [0.0, 0.0, 8.276036], [0.0, 0.0, 11.062069], [14.715323, 7.601591, 12.338105], [5.731435, 5.386778, 15.677105], [3.92429, 6.430133, 17.063001], [3.92429, 4.343422, 18.66988], [9.345724, 5.386778, 15.677105], [7.53858, 6.430133, 17.063001], [7.53858, 4.343422, 18.66988], [12.960014, 5.386778, 15.677105], [11.152869, 6.430133, 17.063001], [11.152869, 4.343422, 18.66988], [3.92429, 2.256711, 15.677105], [2.117145, 3.300067, 17.063001], [2.117145, 1.213356, 18.66988], [7.538579, 2.256711, 15.677105], [5.731435, 3.300067, 17.063001], [5.731434, 1.213356, 18.66988], [11.152869, 2.256711, 15.677105], [9.345724, 3.300067, 17.063001], [9.345724, 1.213356, 18.66988], [7.53858, 8.516845, 15.677105], [0.31, 0.17, 17.063001], [5.731435, 7.473489, 18.66988], [11.15287, 8.516845, 15.677105], [3.92429, 0.17, 17.063001], [9.345725, 7.473489, 18.66988], [14.767159, 8.516845, 15.677105], [7.538579, 0.17, 17.063001], [12.960014, 7.473489, 18.66988]]}, "relaxed": {"symbols": ["Se", "In", "In", "Se", "Se", "In", "In", "Se", "Se", "In", "In", "Se", "Se", "In", "In", "Se", "Se", "In", "In", "Se", "Se", "In", "In", "Se", "Se", "In", "In", "Se", "S", "Hf", "Se", "S", "Hf", "Se", "S", "Hf", "Se", "S", "Hf", "Se", "S", "Hf", "Se", "S", "Hf", "Se", "S", "Hf", "Se", "S", "Hf", "Se", "S", "Hf", "Se"], "cell": [[10.842869, 0.0, 0.0], [5.421435, 9.3902, 0.0], [0.0, 0.0, 25.726412]], "positions": [[10.84361, 6.260378, 7.003251], [12.391751, 8.052237, 8.234937], [12.388242, 8.050547, 11.034714], [10.845312, 6.262889, 12.273925], [10.067894, 2.236311, 7.00282], [11.617036, 4.024348, 8.23522], [11.616787, 4.026318, 11.036303], [10.058386, 2.233767, 12.261509], [6.971361, 4.919039, 7.001013], [8.519816, 6.707128, 8.233939], [8.524097, 6.703432, 11.032019], [6.97741, 4.915843, 12.267444], [6.195719, 0.89392, 7.0], [7.741245, 2.68229, 8.233489], [7.740761, 2.681382, 11.029677], [6.194593, 0.897585, 12.273662], [3.097148, 3.57805, 7.001808], [4.650108, 5.362949, 8.234068], [4.650226, 5.360373, 11.031731], [3.096687, 3.579752, 12.271138], [7.745476, 8.943682, 7.004302], [3.875089, 1.344849, 8.23358], [3.878347, 1.349779, 11.029873], [7.747374, 8.950793, 12.246038], [14.71499, 7.600472, 7.003725], [-0.002238, 0.000385, 8.232771], [-0.004249, 0.000517, 11.028369], [14.716761, 7.592534, 12.257245], [5.724718, 5.38733, 15.666703], [3.92233, 6.431351, 17.089122], [3.925392, 4.343319, 18.722197], [9.34055, 5.384046, 15.662943], [7.536035, 6.42701, 17.091375], [7.53744, 4.339694, 18.723348], [12.960509, 5.38849, 15.659884], [11.152059, 6.429023, 17.084265], [11.153571, 4.344202, 18.719169], [3.927946, 2.249475, 15.6627], [2.120905, 3.300367, 17.087112], [2.121405, 1.215645, 18.726143], [7.538622, 2.260141, 15.656929], [5.731129, 3.299417, 17.083349], [5.732988, 1.214195, 18.722818], [11.161646, 2.254887, 15.673382], [9.346, 3.300023, 17.085518], [9.342924, 1.217178, 18.724465], [7.535344, 8.513289, 15.684825], [0.310921, 0.171387, 17.096934], [5.728888, 7.470944, 18.726412], [11.152533, 8.51406, 15.661269], [3.925974, 0.167792, 17.089995], [9.34714, 7.46932, 18.722499], [14.769101, 8.524513, 15.676726], [7.537555, 0.172489, 17.085555], [12.955665, 7.473931, 18.720267]]}}, "notes_on_the_results": {"warnings": ["One barrier is too near zero for this method to settle the type of alignment."]}, "run_times": ["r²SCAN+rVV10 relaxation of a free sheet in VASP, on 8×8 k-points (4 atoms): 367 s on 16 vCPUs (AMD EPYC).", "r²SCAN and HSE06 bands of a free sheet in VASP, on 12×12 k-points, 2 runs (3 to 4 atoms): 145 to 353 s each on 16 vCPUs (AMD EPYC, Intel Xeon).", "r²SCAN bands of a free sheet with spin–orbit coupling in VASP, on 24×24 k-points, 2 runs (3 to 4 atoms): 318 to 667 s each on 16 vCPUs (AMD EPYC, Intel Xeon).", "r²SCAN+rVV10 relaxation of a free sheet in VASP, on 9×9 k-points (3 atoms): 1,118 s on 16 vCPUs (AMD EPYC).", "r²SCAN+rVV10 search for the stack's spacing in VASP, on 2×2 k-points (55 atoms): 875 s on 60 vCPUs (Intel Xeon).", "r²SCAN+rVV10 relaxation of the stack in VASP, on 2×2 k-points (55 atoms): 1,293 s on 60 vCPUs (AMD EPYC).", "r²SCAN+rVV10 energy and dipole of the stack in VASP, on 2×2 k-points (55 atoms): 592 s on 60 vCPUs (AMD EPYC).", "r²SCAN+rVV10 energy and dipole of the stack's lower sheet in VASP, on 2×2 k-points (28 atoms): 294 s on 60 vCPUs (AMD EPYC).", "r²SCAN+rVV10 energy and dipole of the stack's upper sheet in VASP, on 2×2 k-points (27 atoms): 320 s on 60 vCPUs (AMD EPYC)."]}